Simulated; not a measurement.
{"formula": "CaGa2O4", "space_group": "Pna2_1", "property": "point defect", "of": {"defect": "Pr on Ca's site", "site": ["Ca", "4a", 0.1144, 0.0027, 0]}, "method": {"name": "r²SCAN supercell at one k-point, searched from several starting structures in PBEsol, relaxed in VASP, given its energies by single points in our DFT code, corrected for its size, and set against HSE06's band edges, with the 4f electrons of Pr held in the core, as many as Pr³⁺ has", "program": "VASP 6.6.1 for the supercells' structures, with our DFT code for their energies, our DFT code for the band edges and the permittivity, and pydefect 0.10.1 for the correction", "known_error": "This sort of defect wasn't checked systematically, but donors' levels deeper than 0.1 eV were 0.4 eV from measured ones on average, and anion vacancies' 0.6 eV; any level at which the 4f shell of Pr gains or loses an electron is missing, and so is any charge that needs one; formation energies were 0.5 eV off for Schottky and Frenkel pairs, nearly all in halides, and a like calculation of neutral oxygen vacancies was 0.8 eV off. All those tests but the oxygen vacancies' had VASP's energies for the supercells, and not our DFT code's. The cells weren't relaxed again in our DFT code, which would usually change the energies only slightly."}, "notes": ["Charges from +1 to −1 were calculated, in a supercell of 112 atoms whose images lie 12.0 Å apart. There, at one mean-value k-point, away from Γ, VASP relaxed twelve defect structures with PBEsol, and then, with r²SCAN, the best at each charge that the defect held. A relaxation stops, often at its first step in the second functional, once it is predicted to gain under 4 meV more in the first or 8 meV in the second, and that gain is counted. One that runs out of steps may have up to 50 meV left. The size correction (after Kumagai and Oba) uses a static permittivity of 10.7 to 12.6 by axis. Of two sites it is on the one that is lowest at a charge of +1, by 0.16 eV in PBEsol. Its other charges were started only there, and on another site its levels may differ.", "The competing phases have Pr only as trivalent, so a real phase with another valence could raise the defect's least cost.", "The remaining notes are on the crystal's structure and ground state.", "The gap in r²SCAN is typically 20 to 30% too narrow, by our tests."], "caution": "Some of these results are doubtful; see the notes after them.", "values": {"host_band_gap_eV": 4.87, "stable_charges": [1, 0], "transition_levels": [{"charges": "+1/0", "above_valence_band_eV": 4.83, "below_conduction_band_eV": 0.04, "kind": "shallow donor"}], "formation_energy_with_fermi_level_at_valence_band_top_eV": {"+1": -3.48, "0": 1.36, "-1": 6.39}, "formation_energy_with_fermi_level_in_mid_gap_eV": -1.04, "growth_for_these_energies": {"favours_the_defect": "most", "chemical_potentials_from_elements_at_0_K_eV": {"Pr": -4.17, "Ca": -3.25}, "in_equilibrium_with": ["solid Ca₃Ga₄O₉ from the Materials Project", "solid GaO from our own calculations", "solid Pr₃Ga₅O₁₂ from the Materials Project"]}}, "structure": {"cell": {"a": 10.329, "b": 7.727, "c": 9.133}, "sites": [["Ca", "4a", 0.1144, 0.0027, 0], ["Ca", "4a", 0.1796, 0.4933, 0.0482], ["Ga", "4a", 0.094, 0.6853, 0.6717], ["Ga", "4a", 0.1166, 0.2838, 0.6729], ["Ga", "4a", 0.129, 0.6917, 0.3448], ["Ga", "4a", 0.1517, 0.2399, 0.3458], ["O", "4a", 0.0314, 0.4764, 0.6081], ["O", "4a", 0.0423, 0.2404, 0.8529], ["O", "4a", 0.047, 0.1729, 0.1944], ["O", "4a", 0.0921, 0.1338, 0.5157], ["O", "4a", 0.1798, 0.6578, 0.8443], ["O", "4a", 0.1974, 0.4706, 0.3193], ["O", "4a", 0.2058, 0.7455, 0.5223], ["O", "4a", 0.2037, 0.7946, 0.1789]], "relaxed_in": "r²SCAN", "starting_structure": "a measured one from the Crystallography Open Database"}, "ground_state": {"method": "r²SCAN", "program": "our DFT code", "energy_above_hull_meV_per_atom": 0, "magnetic_order": "none"}, "notes_on_the_results": {"notes": ["Aligned by the mean electrostatic potential, HSE06's valence-band top lies 0.78 eV below r²SCAN's, and its conduction-band bottom 0.34 eV above r²SCAN's, whose gap is 3.75 eV with the supercell's settings. Unless it is said below, a deep level stays put while those edges move, so its depth changes by that edge's shift.", "The formation energies and levels are from single points in our DFT code with r²SCAN, at the same k-point, on the structures that VASP relaxed: the perfect cell's and the defect's at charges of +1 and −1. The elements' energies are our DFT code's too, as the chemical potentials are. The structures, the spins, the orbitals that decide which states count and the band masses are VASP's. So are r²SCAN's own gap and band edges above. Our DFT code holds the 4f electrons of Pr in the core too, with an f projector that was set by agreement with VASP.", "The level (+1/0) is shallow: no deeper state of its electron was found by a search that began in PBEsol, and a hydrogen-like model with a calculated band mass of 0.37 free-electron masses binds it by roughly 0.038 eV. No negative state was found to be stable in the gap (though the crossing (+1/−1) lies only 0.06 eV inside the conduction band).", "At a charge of +1, it has 7 O at 2.39 to 2.71 Å, where Ca had 6 O at 2.32 to 2.65 Å.", "At a charge of −1 it or the atoms near it can rearrange, but the best such structure that was found misses being stable by 0.16 eV where it comes nearest: it has 7 O at 2.42 to 2.59 Å, where Ca had 6 O at 2.32 to 2.65 Å, and one O atom has moved 1.2 Å off its site.", "The 4f electrons of Pr are held in the core, so any band edge, level or trapping that they would bring is left out. At a charge of −1 the extra electrons spread widely from each of the search's usual starting structures that settled in PBEsol, whose conduction band lies too low. So four distorted starting structures were relaxed again at a k-point where that band lies 0.73 eV higher. The lowest structure that kept those electrons localised was relaxed in r²SCAN at the usual k-point, and kept them there too.", "O₂ is taken as no richer than at 1000 K and 1 bar, and all else is at 0 K. With the Fermi level less than 3.48 eV above the valence-band top its energy is below zero, so it would form until it had pushed the Fermi level back.", "Only the nearest neighbours are listed, so longer bonds may be left out. HSE06 often makes so wide a gap too narrow, by a few tenths of an eV or, in the widest, by over 2 eV, so levels may lie further from one edge or both than is given, and one just inside the true gap may be missed. The edges' error also passes into the formation energies of charged states, and of those with a shallow or localised carrier."]}, "run_times": {"this_property": ["Our DFT code, r²SCAN single point, 2 runs: 32 s (56 atoms, 3×3×3 k-mesh) and 1.8 min (112 atoms, 1 k-point) on 4 vCPUs.", "Our DFT code, r²SCAN single point, 2 runs (112 atoms, 1 k-point, charged cell): 18 to 20 s each on 16 vCPUs (Intel Xeon).", "Our DFT code, HSE06 single point (56 atoms, 8 k-points): 94 s on 32 vCPUs (AMD EPYC).", "Our DFT code, r²SCAN single point with band energies (56 atoms, 36 k-points, bands at 4 k-points): 30 s on 16 vCPUs (Intel Xeon).", "Our DFT code, r²SCAN DFPT Γ-point phonons, permittivity and Born charges with their ground state (56 atoms, 3×3×3 k-mesh, further k-points of its own for the field's response): 15 min on 16 vCPUs (Intel Xeon).", "pydefect, finite-size charge corrections, 12 runs: 2 to 4 s each on 4 vCPUs (AMD EPYC), summing to 30 s.", "Its runs, timed or not, include those on the perfect crystal, and any on an element, but not those behind its hull of competing phases."]}}